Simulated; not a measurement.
{"film": "amorphous InGaZnO₄", "defect": "one H in an oxygen vacancy", "method": "Plane-wave PAW DFT in VASP 6.6.1, with the potentials In_d, Ga_d_GW, Zn, O and H, at 450 eV, in a periodic amorphous cell of about 72 metal atoms, made self-consistent at the one k-point (¼, ¼, ¼). Each run begins with a rough one in PBEsol, which in a charged cell gives a BRMIX warning, as it starts from neutral atoms. Every run is a single point at a structure that r²SCAN relaxed in our DFT code, in a cell that a learned potential had quenched. A defect's structure is a minimum from a search about one site. It needn't be the lowest there, nor its charge the stable one. The cell has one defect for about 100 O, and a uniform background cancels any charge. Its O are matched to the perfect film's by the least movement, which also names any vacant site, and a distance from the defect is from the nearest of that site and its H. r²SCAN and LAK are meta-GGAs, and HSE06 is a screened hybrid. A shift is a core electron's binding energy, as XPS sees it, less its element's mean in the perfect cell. An initial-state shift has no hole, and is that of the depth of r²SCAN's 1s level, for the metals too. A shift with the hole comes from the cost in total energy of taking an electron from one atom's O 1s, In 3d, Ga 2p or Zn 2p shell and out of the cell, while the valence electrons relax, without spin, and the atoms and the other core electrons are held. That cost less the 1s level's depth is set against its mean over eight O, or two atoms of that metal, drawn at random from the perfect cell, and the difference is added to the initial-state shift. A defect's cell is aligned with the perfect one on the levels of the half of the atoms that lie furthest from the defect. The atoms described are any hydroxyl's O, the nearest metal to any H on metal and, where electrons are trapped, the nearby metal or pair of metals whose spheres gain most s electrons in r²SCAN. Beside an H, those must also match the metals that hold the electrons in our DFT code. If that leaves no O or no metal, the most changed one is added, which is that within 4 Å whose 1s level the defect moves most, up or down. In, Ga and Zn count as bonded to O within 2.65, 2.35 and 2.5 Å, and to H within 2.45, 2.2 and 2.25, and H to O within 1.3.", "film's_making": "The film is modelled by 8 cubic, periodic and stoichiometric cells of 168 atoms, with no surface and no hydrogen of their own. A learned potential cooled each from a melt, at 10 K/ps from 1,900 to 700 K, at no pressure. r²SCAN relaxed the cells to zero pressure, though a cube keeps a shear stress of about 1 GPa, and aged them: it put a vacancy (neutral, and +2) or a proton at each O, or a hydride beside each metal atom, relaxed, undid that and relaxed again, and kept any form that was over 0.04 eV lower with no O–O or metal–metal bond. A wider search can still find lower ones. A sputtered or ALD film isn't made so, and its structure may differ.", "known_errors": "An initial-state shift can have the wrong sign beside a defect: in our first 450 or so defects, r²SCAN's hole added 0.4 to 1.0 eV at a hydroxyl, and took 0.3 to 1.0 eV from a metal with trapped electrons, 0.2 ± 0.1 from a hydride's metal and 0.1 ± 0.2 from an O beside a vacancy. Beside a charged defect that was alone, with no free carriers, the shifts would be roughly 0.2 eV higher for each positive charge and lower for each negative one, which can be 100% of them, and that isn't added. The few drawn atoms leave the zero of the shifts with a hole unsure by about 0.04 eV, or 8% of a shift of 0.5 eV. In five defects' cells, a cutoff of 600 eV or four k-points moved r²SCAN's shifts by at most 0.01 eV, or 2% of their mean size. Between gases, such shifts were within about 5% of those of PySCF with all electrons, though each metal had only two or three gases. No larger cell was tried, and no second code has repeated a film.", "lab_check": "Against hydroxyls' measured O 1s shifts in eight crystalline hydroxides and oxyhydroxides, r²SCAN's were 14% (0.16 eV) off on average, mostly too small, which passes our bar of 25%. LAK's and HSE06's were 12% off. In amorphous InGaZnO₄, ZnGa₂O₄ and ZnAl₂O₄, seven separations of O 1s from a metal's line, less the same in that metal's own oxide, were 92% (0.23 eV) off in r²SCAN, which misses that bar, though the sources themselves scatter by 0.1 to 0.3 eV. The shifts of metal–metal bonds in GaSe and InSe had the right sign and were 33% too small, but are too few for a test. No shift at a vacancy or a hydride was checked.", "series": "XPS shifts: single H atoms in oxygen vacancies in amorphous InGaZnO₄", "cell": {"name": "cell 7, site 105", "atoms_with_no_defect": "In24 Ga24 Zn24 O96", "side_Å": 12.85, "film's_density_g/cm³": 5.84}, "charge": "+1", "hydrogen_is": "H on metal", "metals_about_the_vacant_site_in_the_perfect_film": "In2Zn", "atoms_within_4_Å_of_the_defect_or_described_below,_by_their_numbers_in_this_cell,_xyz_in_Å": "the vacant site: -0.25 0.26 -0.43; H 167: 0.00 0.00 0.00; In 20: -1.07 -1.51 0.25; In 5: 0.75 1.47 0.90; Zn 48: -2.09 1.37 -1.14; O 120: -1.03 2.41 0.26; O 149: -2.21 -0.72 -1.42; O 101: 0.37 -1.88 -1.80; O 163: 1.83 0.01 1.97; Ga 28: -0.99 -1.14 -2.80; O 162: 1.73 2.51 -0.68; O 119: 0.25 -2.69 1.34; Zn 52: 2.26 -1.19 -1.64; O 78: -2.44 -0.80 1.77; O 132: 2.09 0.65 -2.65; O 84: -0.59 0.44 -3.69; Zn 53: 1.16 -1.65 2.76; Ga 29: 0.76 1.68 -3.37; O 73: 3.57 0.04 -0.45; Zn 57: -0.09 3.84 -0.95; O 109: -3.71 1.48 -0.16; O 124: -2.32 2.18 -2.82; O 98: 2.73 -2.53 -0.25; Ga 25: 3.27 1.61 -1.38; Ga 39: -1.89 -0.27 3.44", "about_this_form": ["This form is a minimum in r²SCAN, but not in HSE06. Relaxing it in HSE06 in our DFT code led to another structure, with a move of 0.7 Å. All values here, HSE06's included, are at r²SCAN's structure."], "atoms": [{"line": "O 1s of atom 149", "is": "the most changed O within 4 Å", "neighbours_(and_how_many_O_each_metal_has)": "Ga at 1.89 Å (4 O), Zn at 2.01 Å (4 O), Zn at 2.11 Å (4 O), In at 2.17 Å (5 O)", "from_the_defect_Å": 2.4, "in_the_perfect_film": "Ga at 1.86 Å (4 O), Zn at 1.92 Å (4 O), In at 2.15 Å (5 O), Zn at 2.38 Å (5 O)", "moved_from_there_Å": 0.28, "initial-state_shift_in_r²SCAN_eV": 0.81, "of_which_the_change_from_the_perfect_film_eV": 0.79, "shift_with_the_hole_eV": {"r²SCAN": 0.64, "LAK": 0.65, "HSE06": 0.65}}, {"line": "In 3d of atom 20", "is": "the nearest metal to an H on metal", "neighbours": "O at 2.09, 2.17, 2.17, 2.23 and 2.53 Å; H at 1.86 Å; nearest metal Zn at 3.01 Å", "from_the_defect_Å": 1.86, "in_the_perfect_film": "O at 2.06, 2.10, 2.15, 2.20 and 2.26 Å; nearest metal Zn at 3.02 Å", "moved_from_there_Å": 0.13, "initial-state_shift_in_r²SCAN_eV": 0.4, "of_which_the_change_from_the_perfect_film_eV": 0.44, "shift_with_the_hole_eV": {"r²SCAN": 0.23, "LAK": 0.26, "HSE06": 0.21}}], "other_atoms_within_4_Å": {"columns": "the atom (and its neighbours), its distance from the defect in Å, its initial-state shift in r²SCAN, and the change in that from the perfect film, in eV", "rows": ["In 5 (4 O and 1 H, was 5 O) 1.88 0.37 0.66", "Zn 48 (4 O, was 5 O) 2.26 -0.03 0.47", "O 120 (In2Zn2) 2.39 0.37 0.67", "O 101 (In2GaZn, was InGaZn) 2.61 0.55 0.50", "O 163 (In3Zn) 2.69 -0.02 0.01", "Ga 28 (4 O) 2.85 0.25 0.32", "O 162 (In2GaZn) 3.01 -0.07 0.23", "O 119 (InGaZn2) 3.02 -0.08 -0.03", "Zn 52 (5 O) 3.04 -0.05 0.19", "O 78 (InGaZn, was InGaZn2) 3.12 -0.14 -0.12", "O 132 (InGa2Zn) 3.25 0.33 0.07", "O 84 (Ga3Zn) 3.28 0.69 0.08", "Zn 53 (4 O) 3.42 0.00 -0.03", "Ga 29 (4 O) 3.42 0.56 0.00", "O 73 (In2GaZn) 3.59 -0.29 0.04", "Zn 57 (5 O) 3.62 0.14 0.10", "O 109 (InGaZn2) 3.68 -0.38 0.11", "O 124 (InGaZn) 3.70 -0.80 0.08", "O 98 (InGaZn2) 3.73 -0.83 -0.04", "Ga 25 (5 O) 3.89 -0.18 0.07", "Ga 39 (4 O) 3.94 -0.36 -0.05"]}, "initial-state_shifts_in_r²SCAN_of_the_cell's_95_O": {"mean_change_from_the_perfect_film_of_the_13_within_4_Å_eV": 0.18, "greatest_eV": {"here": 0.81, "at_the_same_sites_in_the_perfect_film": 0.81}, "number_over_+0.8_eV": {"here": 1, "at_the_same_sites_in_the_perfect_film": 1}}, "rough_addition_to_the_shifts_beside_the_defect_if_it_were_alone,_with_no_background_or_free_carriers,_as_a_point_charge_in_the_film's_calculated_static_permittivity_eV": 0.2, "mean_seconds_for_one_hole_on_16_vCPUs,_with_the_last_two_starting_from_r²SCAN's_orbitals": {"the start in PBEsol": 256, "r²SCAN": 460, "LAK": 466, "HSE06": 2578}, "run_times": ["r²SCAN ground state, with core levels and field gradients, in VASP, 2 runs (168 atoms): 541 to 716 s each on 16 vCPUs (AMD EPYC).", "single points with a core hole in r²SCAN, then LAK, then HSE06, in VASP, 2 runs (168 atoms): 2,948 to 4,577 s each on 16 vCPUs (AMD EPYC, Intel Xeon).", "LAK ground state, with core levels and field gradients, in VASP (168 atoms): 745 s on 16 vCPUs (Intel Xeon).", "HSE06 ground state, with core levels and field gradients, in VASP (168 atoms): 3,341 s on 16 vCPUs (Intel Xeon)."]}